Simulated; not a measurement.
{"formula": "Sc5Co2IrIn2", "space_group": "P4/mbm", "property": "relaxed structure and formation energy", "method": {"name": "r²SCAN", "program": "dft", "known_error": "On magnetic metals in our tests, it missed measured formation enthalpies by 0.08 eV per atom and volumes by 2% on average. Its competing phases and elements may have used any of our builds. Put on one zero, their energies agreed within 0.13 meV per atom in nine of ten, but about one magnetic run in fifty ended in another state."}, "notes": ["A learned potential took the relaxation's first steps, and DFT finished it. No distortion of lower symmetry was looked for, except any that an order of spins or orbitals brings, so the crystal may be unstable against one.", "The values with spin–orbit coupling rest on a further run, with no atom moved and the spins started along c. All the others leave it out.", "The hull is built from a list of measured and predicted phases of these elements, in the same method. Most of those were relaxed by a learned potential and then loosely by DFT, which in a few left the potential's cell as it was.", "In our tests the cohesive energies of 22 transition metals missed by 0.4 eV per atom on average, and a compound carries its elements' errors in proportion.", "The states at the Fermi level are averaged over about 0.1 eV.", "A label such as Sc1 counts that element's sites, in the structure's order.", "Our list of phases has no other structure of this formula, so none was compared.", "r²SCAN puts the magnetic metals Cr, Fe and Co too low in energy beside many of their compounds, so one that has been made can seem unstable, most of all where that element is among its competing phases. In our tests, the formation energies of CoSb, Co₂P, Zr₂Co, HfCo₂, FeGe, FeSi and Cr₃Si lay about 0.1 to 0.2 eV per atom above measured ones, but those of Pt's alloys with Cr or Fe (CrPt₃, FePt, FePt₃ and Fe₃Pt) lay about as far below.", "r²SCAN can give a metal moments that are too large, or that the real one lacks, and can choose the wrong order."], "values": {"formation_energy_eV_per_atom": -0.469, "energy_above_hull_meV_per_atom": 136, "cohesive_energy_eV_per_atom": 4.62, "band_gap_eV": 0.0, "states_at_fermi_level_per_eV_per_atom": 0.53, "unenhanced_sommerfeld_coefficient_mJ_per_K2_per_mol_of_atoms": 1.26, "density_g_per_cm3": 6.74, "volume_Å3_per_atom": 18.83, "magnetic_order": "antiferromagnetic", "kind_of_order_is_decided_in_this_method": true, "net_moment_μB_per_formula_unit": 0.0, "formation_energy_with_spin_orbit_eV_per_atom": -0.465, "band_gap_with_spin_orbit_eV": 0.0, "states_at_fermi_level_with_spin_orbit_per_eV_per_atom": 0.55, "dimensions_of_bonding": 3, "is_polar": false, "nearest_neighbours_Å": {"Sc–Co": 2.53, "Sc–Ir": 2.79, "Co–In": 2.96}, "neighbours": {"Sc1": "4 Co at 2.59 Å, 4 In at 3.12 Å and 6 Sc (2 at 3.18 and 4 at 3.36 Å)", "Sc2": "2 Co at 2.53 Å (78° apart), 2 Ir at 2.79 Å, 5 Sc (2 at 3.18, 2 at 3.23 and 1 at 3.36 Å) and 4 In (2 at 3.23 and 2 at 3.38 Å)", "Co": "6 Sc (4 at 2.53 and 2 at 2.59 Å), 3 In (1 at 2.96 and 2 at 3.37 Å) and 2 Co at 3.18 Å", "Ir": "8 Sc at 2.79 Å and 2 Ir at 3.18 Å", "In": "3 Co (1 at 2.96 and 2 at 3.37 Å), 10 Sc (2 at 3.12, 4 at 3.23 and 4 at 3.38 Å) and 2 In at 3.18 Å"}, "lowest_mixture_of_other_formulas": [{"formula": "Sc3CoIn2", "space_group": "P4/mmm", "share_of_atoms": 0.6, "formation_energy_eV_per_atom": -0.5, "structure_is_by_analogy": true}, {"formula": "Sc2CoIr", "space_group": "Fm-3m", "share_of_atoms": 0.4, "formation_energy_eV_per_atom": -0.763, "structure_is_from": "the Materials Project"}], "energy_above_that_mixture_meV_per_atom": 136}, "structure": {"cell": {"a": 10.878, "c": 3.182}, "sites": [["Sc", "2c", 0, 0.5, 0.5], ["Sc", "8j", 0.0684, 0.1987, 0.5], ["Co", "4g", 0.3672, 0.8672, 0], ["Ir", "2a", 0, 0, 0], ["In", "4g", 0.1745, 0.6745, 0]], "relaxed_in": "r²SCAN", "before_relaxation": {"source": "a calculated one from the Alexandria database", "space_group": "P4/mbm", "cell": {"a": 10.853, "c": 3.224}, "sites": [["Sc", "2c", 0, 0.5, 0.5], ["Sc", "8j", 0.0688, 0.2001, 0.5], ["Co", "4g", 0.3671, 0.8671, 0], ["Ir", "2a", 0, 0, 0], ["In", "4g", 0.1747, 0.6747, 0]]}}, "notes_on_the_results": {"notes": ["The formation energy is relative to hcp Sc (ferromagnetic in r²SCAN, unlike the real metal; the moments lower that metal by about 40 meV per Sc atom), ferromagnetic fcc Co (lower in r²SCAN than its usual form), fcc Ir and tetragonal In."]}, "run_times": {"relaxation_and_ground_state": ["The learned potential PET-OMat, first guess at the structure, which DFT may not use (20 atoms): 11 s on 4 vCPUs (AMD EPYC).", "r²SCAN single point, 2 runs (20 atoms): 34 s (108 k-points, light settings) and 55 s (32 k-points, spin-polarised) on 4 vCPUs (Intel Xeon).", "r²SCAN single point, 10 runs (spin-polarised): from 16 s (20 atoms, 108 k-points, light settings) to 2.0 min (20 atoms, 256 k-points) on 16 vCPUs, summing to 8.1 min.", "r²SCAN relaxation, 3 runs (20 atoms, spin-polarised): from 44 s (108 k-points, 5 steps) to 3.1 min (256 k-points, 4 steps) on 16 vCPUs (Intel Xeon), summing to 4.9 min.", "r²SCAN single point, 4 runs (40 atoms, spin-polarised, light settings): from 5.1 min (54 k-points) to 12 min (48 k-points) on 16 vCPUs, summing to 28 min.", "r²SCAN single point with band energies (20 atoms, 256 k-points, bands at 138 k-points, spin-polarised): 4.4 min on 16 vCPUs (Intel Xeon).", "r²SCAN single point with density of states (20 atoms, 48 k-points, 384-point k-mesh for the density of states, spin-polarised): 82 s on 16 vCPUs (Intel Xeon).", "r²SCAN+SOC single point with density of states (20 atoms, 48 k-points, 384-point k-mesh for the density of states): 1.9 min on 16 vCPUs (AMD EPYC).", "Together these used 13 vCPU-hours."]}}